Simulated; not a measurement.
{"formula": "Ag3Zn5", "space_group": "Cmmm", "property": "plasma frequency and Fermi velocity", "method": {"name": "r²SCAN", "program": "The DFT code and BoltzTraP2 26.3.1", "known_error": "In our tests on 28 metals, its plasma frequencies missed the measured ones by 13% in the median and were mostly too high, most of all in the magnets Fe and FeSn, at 1.7 and 2.6 times the measured."}, "notes": ["BoltzTraP2 interpolated the bands from 738 irreducible k-points. The sums over the Fermi surface are at 300 K, without spin–orbit coupling. The plasma frequency is Drude's, unscreened. All electrons are taken to have one mean free path λ, which isn't calculated. Correlations that make electrons heavier are left out."], "structure": {"cell": {"a": 6.235, "b": 8.833, "c": 4.404}, "sites": [["Ag", "2a", 0, 0, 0], ["Ag", "4j", 0, 0.2391, 0.5], ["Zn", "2b", 0.5, 0, 0], ["Zn", "4e", 0.25, 0.25, 0], ["Zn", "4h", 0.2697, 0, 0.5]], "relaxed_in": "r²SCAN", "starting_structure": "a calculated one from the Alexandria database"}, "values": {"plasma_frequency_eV": 8.4, "rms_fermi_velocity_1e5_m_per_s": 14.0, "resistivity_times_mean_free_path_1e-16_ohm_m2": 10.0, "lowest_plasma_frequency_eV": 8.22, "highest_plasma_frequency_eV": 8.58, "resistivity_times_mean_free_path_along_best_axis_1e-16_ohm_m2": 9.44, "resistivity_times_mean_free_path_along_worst_axis_1e-16_ohm_m2": 10.4}, "ground_state": {"method": "r²SCAN", "program": "dft", "energy_above_hull_meV_per_atom": 32, "magnetic_order": "none"}, "notes_on_the_results": {"notes": ["The plasma frequency is 8.58 eV along c, 8.39 along a and 8.22 along b, with a root mean square of 8.40. On their own k-mesh, these sums have 0.21 states per eV and atom at the Fermi level.", "The resistivity times λ is 9.44 × 10⁻¹⁶ Ω m² along c, 10.3 along a and 10.4 along b, with a harmonic mean of 10.0."]}, "run_times": {"this_property": ["r²SCAN single point with band energies (8 atoms, 420 k-points, bands at 115 k-points): 22 s on 4 vCPUs (AMD EPYC).", "r²SCAN single point with band energies, 4 runs (8 atoms, 420 k-points): from 11 s (bands at 320 k-points) to 16 s (bands at 738 k-points) on 16 vCPUs (AMD EPYC), summing to 52 s.", "BoltzTraP2, band interpolation and Boltzmann transport, 3 runs (8 atoms, 5 bands): from 9 s (115 irreducible k-points) to 13 s (283 irreducible k-points) on 4 vCPUs (AMD EPYC), summing to 33 s.", "Together these used 18 vCPU-minutes."]}}